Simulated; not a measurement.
{"material": "Pt(111) on HfO₂(−111) (baddeleyite structure)", "family": "metal films on oxides and halides", "design": {"metal": "Pt(111)", "substrate": "HfO2(-111)"}, "interface": "Pt(111) on HfO₂(−111) (baddeleyite structure)", "metal_structure": "fcc", "model": "A clean film on a clean face, at 0 K. It is strained to a common cell with at least six of its atoms to a layer, and never to a smaller one or a multiple of that, even where the two lattices match, so it usually meets the face at many different sites. The work of adhesion is the work to part them, or twice the metal's surface energy if that is less. The contact angle follows from it by the Young–Dupré equation.", "method": "r²SCAN+rVV10 with PAW at 450 eV, in the DFT code. The learned potential PET-MAD searched for the face's reconstruction and the film's placing, and DFT relaxed the lowest that it found, with the ceramic's lower half held and the film's outer layers rigid. There is no dipole correction. Each material's crystal and surface energy, and an insulator's band edges, were calculated once beforehand, and aren't among this design's timed runs.", "check_against_measurements": {"summary": "The work of adhesion was compared with published wetting, mostly read at second hand (Harding 1970, Ogino 1973, Li 1992, Gladkikh 2015, and others). Nearly all is of liquid drops, whose works were divided by 0.78, the median ratio of the liquids' measured tensions to the calculated surface energies. On 46 pairs, changes were 0.73 J/m² off, against 0.84 for predicting none, but changes of substrate alone were no better than predicting none, and Fe, Co and Ni on silica came out about 1 J/m² too low. So the least change is supported only for a change of metal. A single contact angle, fitted to all pairs, does better, at 0.60. Pairs that reacted in the laboratory were left out, though some are allowed here, such as Ti on MgO. The angle was not scored, and the height and the barrier are unchecked. Three pairs that were found later, on Y₂O₃ and BaTiO₃, were missed by 0.4 to 0.6 J/m², and leave those figures nearly as they are. Only 16 of the listed crystals were compared, so the rest are unchecked, as are films of Sb, Bi and compounds.", "properties": {"work of adhesion": {"bar": "missed, with an error in a change of 0.73 J/m² where at most 0.45 was allowed, and 73% of signs right where 80% were needed", "least_change_taken_as_resolved": "0.8 J/m²"}}, "failed": {"a work of adhesion's change between two substrates": "an error in a change of 0.68 J/m², against a bar of 0.45 and 0.60 for predicting no change"}}, "work_of_adhesion_J_per_m2": 1.26, "work_to_part_J_per_m2": 1.26, "work_to_part_before_sides_relax_J_per_m2": 1.85, "work_to_part_by_PET_MAD_J_per_m2": 0.75, "contact_angle_degrees": 114, "metal_surface_energy_J_per_m2": 2.1, "ceramic_surface_energy_mean_of_both_faces_J_per_m2": 1.49, "first_layer_above_highest_ceramic_atom_angstrom": 1.66, "first_layer_to_nearest_ceramic_atom": {"Pt–O": {"least_angstrom": 2.07, "mean_angstrom": 2.57}, "Pt–Hf": {"least_angstrom": 2.75, "mean_angstrom": 3.22}}, "area_angstrom2": 87.3, "film_principal_strains": [0.0603, -0.0509], "angle_as_laid_between_film_shortest_in_plane_bond_and_face_shortest_repeat_degrees": 10.0, "k_mesh": [4, 2, 1], "electron_barrier_with_HSE06_edges_eV": 2.75, "ceramic_HSE06_gap_on_its_mesh_eV": 5.71, "barrier_range_over_the_middle_atoms_eV": 0.9, "barrier_definition": "The bulk's HSE06 conduction edge, lined up on the electrostatic potential at the slab's middle atoms, less the slab's r²SCAN+rVV10 Fermi level. The range is the span of those atoms' line-ups. That span is between single sites of a thin, relaxed slab, and isn't the mean's error. In 101 test designs the innermost atoms alone moved the mean by at most about 0.25 eV.", "bulk_HSE06_and_r2SCAN_edges_seconds_on_16_CPUs": 60, "structure_relaxed_by_PET_MAD": {"cell_angstrom": [[3.222, 6.513, 0.0], [-10.182, 6.513, 0.0], [0.0, 0.0, 28.37]], "elements": ["O", "O", "O", "O", "O", "O", "Hf", "Hf", "O", "O", "Hf", "Hf", "Hf", "Hf", "O", "O", "Hf", "Hf", "O", "O", "O", "O", "O", "O", "O", "O", "O", "O", "O", "O", "Hf", "Hf", "O", "O", "Hf", "Hf", "Hf", "Hf", "O", "O", "Hf", "Hf", "O", "O", "O", "O", "O", "O", "O", "O", "O", "O", "O", "O", "Hf", "Hf", "O", "O", "Hf", "Hf", "Hf", "Hf", "O", "O", "Hf", "Hf", "O", "O", "O", "O", "O", "O", "Pt", "Pt", "Pt", "Pt", "Pt", "Pt", "Pt", "Pt", "Pt", "Pt", "Pt", "Pt", "Pt", "Pt", "Pt", "Pt", "Pt", "Pt", "Pt", "Pt", "Pt", "Pt", "Pt", "Pt", "Pt", "Pt", "Pt", "Pt", "Pt", "Pt", "Pt", "Pt", "Pt", "Pt", "Pt", "Pt", "Pt", "Pt", "Pt", "Pt", "Pt", "Pt", "Pt", "Pt", "Pt", "Pt", "Pt", "Pt", "Pt", "Pt", "Pt", "Pt"], "positions_angstrom": [[-1.777, 8.103, 5.5], [-8.479, 8.103, 5.5], [-2.051, 2.442, 5.941], [-5.531, 8.955, 5.941], [-3.516, 5.781, 6.031], [-6.996, 12.294, 6.031], [-0.054, 1.502, 6.378], [-3.534, 8.015, 6.378], [0.093, 3.618, 6.38], [-3.387, 10.131, 6.38], [-1.897, 4.388, 6.647], [-5.377, 10.902, 6.647], [1.404, 5.097, 6.925], [-5.298, 5.097, 6.925], [-0.534, 5.974, 6.684], [-7.236, 5.974, 6.684], [-0.424, 8.026, 6.936], [-7.126, 8.026, 6.936], [-3.848, 3.661, 7.434], [-7.328, 10.174, 7.434], [1.572, 7.061, 7.64], [-5.13, 7.061, 7.64], [-2.363, 7.959, 7.983], [-9.065, 7.959, 7.983], [-1.662, 4.091, 8.615], [-5.142, 10.605, 8.615], [1.119, 4.788, 8.985], [-5.583, 4.788, 8.985], [-0.148, 8.24, 9.221], [-6.85, 8.24, 9.221], [-3.614, 3.913, 9.527], [-7.094, 10.426, 9.527], [-3.41, 5.942, 9.63], [-6.89, 12.456, 9.63], [1.348, 6.828, 9.787], [-5.354, 6.828, 9.787], [-2.122, 7.497, 9.957], [-8.824, 7.497, 9.957], [-0.576, 1.872, 10.093], [-4.058, 8.394, 10.087], [-0.378, 3.883, 10.226], [-3.867, 10.402, 10.231], [-0.625, 6.072, 10.517], [-7.305, 6.092, 10.554], [-1.894, 9.513, 10.792], [-8.586, 9.516, 10.792], [-2.306, 3.743, 11.102], [-5.78, 10.266, 11.12], [1.548, 6.439, 11.796], [-5.117, 6.501, 11.83], [-2.377, 7.248, 12.149], [-9.06, 7.272, 12.15], [-0.147, 4.121, 12.339], [-3.605, 10.689, 12.341], [-0.418, 6.322, 12.649], [-7.065, 6.373, 12.665], [-0.252, 8.358, 12.904], [-6.909, 8.378, 12.942], [-2.15, 9.271, 12.927], [1.323, 2.736, 12.961], [-2.126, 3.387, 13.085], [-5.572, 9.954, 13.116], [-4.077, 4.299, 13.151], [-7.538, 10.795, 13.184], [2.805, 6.331, 13.404], [-3.814, 6.325, 13.434], [-0.66, 1.971, 13.655], [-4.033, 8.563, 13.699], [-1.915, 5.345, 13.798], [-5.341, 11.946, 13.79], [0.843, 6.167, 14.191], [-5.698, 6.207, 14.305], [-13.069, 20.402, 16.041], [-13.796, 22.942, 15.969], [-9.036, 17.628, 15.944], [-9.615, 20.191, 16.103], [-11.106, 22.319, 15.842], [-15.082, 18.387, 15.953], [-5.504, 14.498, 15.886], [-6.224, 17.007, 16.058], [-6.86, 19.601, 16.081], [-10.943, 15.601, 15.908], [-12.344, 17.815, 15.968], [-7.416, 12.524, 16.175], [-8.157, 15.114, 15.888], [-12.914, 19.025, 18.38], [-13.725, 21.526, 18.3], [-9.188, 16.099, 18.184], [-10.113, 18.552, 18.294], [-10.897, 21.042, 18.336], [-11.704, 23.522, 18.221], [-5.534, 13.029, 18.343], [-6.361, 15.562, 18.361], [-7.226, 18.066, 18.368], [-7.938, 20.587, 18.326], [-12.126, 16.531, 18.231], [-4.348, 17.546, 18.413], [-8.376, 13.598, 18.413], [-13.176, 17.578, 20.603], [-13.999, 20.083, 20.603], [-9.508, 14.572, 20.603], [-10.331, 17.077, 20.603], [-11.154, 19.582, 20.603], [-11.976, 22.087, 20.603], [-5.839, 11.566, 20.603], [-6.662, 14.071, 20.603], [-7.485, 16.576, 20.603], [-8.308, 19.081, 20.603], [-9.131, 21.586, 20.603], [-4.64, 16.075, 20.603], [-5.463, 18.58, 20.603], [-12.376, 20.584, 22.87], [-13.199, 23.089, 22.87], [-8.708, 17.578, 22.87], [-9.531, 20.083, 22.87], [-10.354, 22.588, 22.87], [-14.399, 18.58, 22.87], [-5.04, 14.572, 22.87], [-5.862, 17.077, 22.87], [-6.686, 19.582, 22.87], [-10.73, 15.574, 22.87], [-11.553, 18.079, 22.87], [-7.062, 12.568, 22.87], [-7.885, 15.073, 22.87]]}, "structure_relaxed_by_DFT": {"cell_angstrom": [[3.222, 6.513, 0.0], [-10.182, 6.513, 0.0], [0.0, 0.0, 28.37]], "elements": ["O", "O", "O", "O", "O", "O", "Hf", "Hf", "O", "O", "Hf", "Hf", "Hf", "Hf", "O", "O", "Hf", "Hf", "O", "O", "O", "O", "O", "O", "O", "O", "O", "O", "O", "O", "Hf", "Hf", "O", "O", "Hf", "Hf", "Hf", "Hf", "O", "O", "Hf", "Hf", "O", "O", "O", "O", "O", "O", "O", "O", "O", "O", "O", "O", "Hf", "Hf", "O", "O", "Hf", "Hf", "Hf", "Hf", "O", "O", "Hf", "Hf", "O", "O", "O", "O", "O", "O", "Pt", "Pt", "Pt", "Pt", "Pt", "Pt", "Pt", "Pt", "Pt", "Pt", "Pt", "Pt", "Pt", "Pt", "Pt", "Pt", "Pt", "Pt", "Pt", "Pt", "Pt", "Pt", "Pt", "Pt", "Pt", "Pt", "Pt", "Pt", "Pt", "Pt", "Pt", "Pt", "Pt", "Pt", "Pt", "Pt", "Pt", "Pt", "Pt", "Pt", "Pt", "Pt", "Pt", "Pt", "Pt", "Pt", "Pt", "Pt", "Pt", "Pt", "Pt", "Pt"], "positions_angstrom": [[-1.777, 8.103, 5.5], [-8.479, 8.103, 5.5], [-2.051, 2.442, 5.941], [-5.531, 8.955, 5.941], [-3.516, 5.781, 6.031], [-6.996, 12.294, 6.031], [-0.054, 1.502, 6.378], [-3.534, 8.015, 6.378], [0.093, 3.618, 6.38], [-3.387, 10.131, 6.38], [-1.897, 4.388, 6.647], [-5.377, 10.902, 6.647], [1.404, 5.097, 6.925], [-5.298, 5.097, 6.925], [-0.534, 5.974, 6.684], [-7.236, 5.974, 6.684], [-0.424, 8.026, 6.936], [-7.126, 8.026, 6.936], [-3.848, 3.661, 7.434], [-7.328, 10.174, 7.434], [1.572, 7.061, 7.64], [-5.13, 7.061, 7.64], [-2.363, 7.959, 7.983], [-9.065, 7.959, 7.983], [-1.662, 4.091, 8.615], [-5.142, 10.605, 8.615], [1.119, 4.788, 8.985], [-5.583, 4.788, 8.985], [-0.148, 8.24, 9.221], [-6.85, 8.24, 9.221], [-3.614, 3.913, 9.527], [-7.094, 10.426, 9.527], [-3.41, 5.942, 9.63], [-6.89, 12.456, 9.63], [1.348, 6.828, 9.787], [-5.354, 6.828, 9.787], [-2.122, 7.497, 9.957], [-8.824, 7.497, 9.957], [-0.585, 1.87, 10.095], [-4.065, 8.392, 10.089], [-0.372, 3.876, 10.224], [-3.866, 10.398, 10.226], [-0.635, 6.067, 10.496], [-7.307, 6.087, 10.54], [-1.898, 9.515, 10.776], [-8.59, 9.513, 10.77], [-2.305, 3.754, 11.095], [-5.78, 10.279, 11.108], [1.544, 6.39, 11.762], [-5.112, 6.466, 11.806], [-2.383, 7.237, 12.135], [-9.066, 7.257, 12.131], [-0.145, 4.107, 12.336], [-3.602, 10.668, 12.334], [-0.425, 6.304, 12.622], [-7.071, 6.354, 12.647], [-0.253, 8.352, 12.809], [-6.905, 8.358, 12.876], [-2.144, 9.265, 12.918], [1.314, 2.713, 12.982], [-2.127, 3.366, 13.064], [-5.582, 9.929, 13.094], [-4.086, 4.29, 13.136], [-7.556, 10.776, 13.162], [2.811, 6.314, 13.368], [-3.808, 6.32, 13.41], [-0.685, 1.945, 13.585], [-4.053, 8.532, 13.652], [-1.919, 5.33, 13.768], [-5.35, 11.918, 13.737], [0.836, 6.214, 14.14], [-5.698, 6.183, 14.269], [-13.062, 20.397, 15.982], [-13.769, 22.943, 15.869], [-8.972, 17.666, 15.915], [-9.5, 20.261, 16.05], [-11.123, 22.292, 15.798], [-15.038, 18.391, 15.912], [-5.495, 14.494, 15.737], [-6.161, 17.023, 15.979], [-6.827, 19.616, 16.048], [-10.848, 15.644, 15.868], [-12.353, 17.764, 15.912], [-7.363, 12.528, 16.101], [-8.122, 15.123, 15.878], [-12.914, 19.024, 18.287], [-13.725, 21.519, 18.223], [-9.186, 16.115, 18.172], [-10.129, 18.561, 18.194], [-10.869, 21.049, 18.266], [-11.741, 23.507, 18.167], [-5.517, 13.045, 18.26], [-6.34, 15.553, 18.255], [-7.201, 18.059, 18.278], [-7.918, 20.596, 18.282], [-12.136, 16.536, 18.179], [-4.337, 17.543, 18.31], [-8.355, 13.6, 18.319], [-13.21, 17.563, 20.495], [-14.033, 20.068, 20.495], [-9.542, 14.557, 20.495], [-10.365, 17.062, 20.495], [-11.188, 19.568, 20.495], [-12.01, 22.073, 20.495], [-5.873, 11.551, 20.495], [-6.696, 14.056, 20.495], [-7.519, 16.561, 20.495], [-8.342, 19.066, 20.495], [-9.165, 21.572, 20.495], [-4.674, 16.06, 20.495], [-5.497, 18.566, 20.495], [-12.41, 20.57, 22.761], [-13.233, 23.075, 22.761], [-8.742, 17.564, 22.761], [-9.565, 20.068, 22.761], [-10.388, 22.574, 22.761], [-14.433, 18.566, 22.761], [-5.074, 14.557, 22.761], [-5.896, 17.062, 22.761], [-6.72, 19.568, 22.761], [-10.764, 15.559, 22.761], [-11.587, 18.064, 22.761], [-7.096, 12.553, 22.761], [-7.919, 15.058, 22.761]]}, "run_times": ["search of a film's placings with PET-MAD (124 atoms): 76 s on 16 vCPUs (AMD EPYC).", "r²SCAN+rVV10 relaxation of a slab, 5 runs (52 to 124 atoms): 50 to 727 s each on 16 vCPUs (AMD EPYC, Intel Xeon).", "r²SCAN+rVV10 levels of a slab (124 atoms): 170 s on 16 vCPUs (Intel Xeon)."]}